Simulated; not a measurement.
{"formula": "AgCu4F7", "space_group": "Imm2", "property": "relaxed structure and formation energy", "method": {"name": "r²SCAN", "program": "dft", "known_error": "On oxides and halides in our tests, it missed measured formation enthalpies by 0.07 eV per atom and volumes by 1% on average. Its competing phases and elements may have used any of our builds. Put on one zero, their energies agreed within 0.13 meV per atom in nine of ten, but about one magnetic run in fifty ended in another state."}, "notes": ["A learned potential took the relaxation's first steps, and DFT finished it. No distortion of lower symmetry was looked for, except any that an order of spins or orbitals brings, so the crystal may be unstable against one.", "The hull is built from a list of measured and predicted phases of these elements, in the same method. Most of those were relaxed by a learned potential and then loosely by DFT, which in a few left the potential's cell as it was.", "In our tests the cohesive energies of 22 transition metals missed by 0.4 eV per atom on average, and a compound carries its elements' errors in proportion.", "A label such as Cu1 counts that element's sites, in the structure's order.", "The formation energy is relative to fcc Ag, fcc Cu and F₂ molecules.", "Our list of phases has no other structure of this formula, so none was compared.", "Its gap is called direct or indirect in the zone of the magnetic cell, which is twice as large as the crystal's primitive cell and folds its bands.", "r²SCAN can choose the wrong magnetic order, or give one to a crystal that really has none."], "caution": "Some of these results are doubtful; see the notes after them.", "values": {"formation_energy_eV_per_atom": -1.483, "energy_above_hull_meV_per_atom": 120, "cohesive_energy_eV_per_atom": 3.53, "band_gap_eV": 0.37, "gap_is_direct": false, "least_direct_gap_eV": 0.46, "density_g_per_cm3": 5.49, "volume_Å3_per_atom": 12.48, "magnetic_order": "antiferromagnetic", "kind_of_order_is_decided_in_this_method": true, "net_moment_μB_per_formula_unit": 0.0, "dimensions_of_bonding": 3, "is_polar": true, "nearest_neighbours_Å": {"Cu–F": 1.87, "Ag–F": 2.56}, "neighbours": {"Ag": "6 F (2 at 2.56 and 4 at 3.01 Å) and 4 Cu at 2.80 Å [4 more F at 3.17 to 3.18 Å]", "Cu1": "6 F (4 at 1.87 to 1.92 and 2 at 2.40 to 2.43 Å) [CuF₆ octahedron, uneven bonds, angles 83 to 99°]", "Cu2": "4 F (1 at 1.87, 1 at 1.91 and 2 at 2.23 Å, the nearest two 175° apart), 1 Cu at 2.46 Å and 2 Ag at 2.80 Å [CuF₄, with angles of 89, 94, 118 and 175°]", "F1": "2 Cu at 1.91 Å (80° apart) and 2 Ag at 2.56 Å", "F2": "3 Cu (1 at 1.87 and 2 at 2.23 Å)", "F3": "4 Cu (2 at 1.92, 1 at 2.40 and 1 at 2.43 Å, the nearest two 179° apart)", "F4": "2 Cu at 1.87 and 1.89 Å (126° apart) and 2 Ag at 3.01 Å"}, "shortest_distances_of_other_pairs_Å": {"Ag–Ag": 3.83}, "lowest_mixture_of_other_formulas": [{"formula": "CuF2", "space_group": "P2_1/c", "share_of_atoms": 0.875, "formation_energy_eV_per_atom": -1.833, "structure_is_from": "the Materials Project"}, {"formula": "Ag", "share_of_atoms": 0.083}, {"formula": "Cu", "share_of_atoms": 0.042}], "energy_above_that_mixture_meV_per_atom": 120}, "structure": {"cell": {"a": 3.83, "b": 16.281, "c": 4.805}, "sites": [["Ag", "2a", 0, 0, 0], ["Cu", "4d", 0, 0.2419, 0.4811], ["Cu", "4d", 0, 0.4244, 0.1596], ["F", "2b", 0, 0.5, 0.8542], ["F", "4d", 0, 0.1274, 0.4996], ["F", "4d", 0, 0.2575, -0.0161], ["F", "4d", 0, 0.3579, 0.4765]], "relaxed_in": "r²SCAN", "before_relaxation": {"source": "a calculated one from the Alexandria database", "space_group": "Imm2", "cell": {"a": 3.919, "b": 16.091, "c": 4.983}, "sites": [["Ag", "2a", 0, 0, 0], ["Cu", "4d", 0, 0.2452, 0.4994], ["Cu", "4d", 0, 0.4216, 0.1475], ["F", "2b", 0, 0.5, 0.852], ["F", "4d", 0, 0.1243, 0.5302], ["F", "4d", 0, 0.2579, 0.0022], ["F", "4d", 0, 0.3671, 0.4843]]}}, "notes_on_the_results": {"notes": ["Through its 6 F, Ag shares faces with 2 Ag, and corners with 12 Cu. Through its 6 F, Cu1 shares edges with 4 Cu, and corners with 2 Ag and 7 Cu (Cu–F–Cu 113 to 179°). Through its 4 F, Cu2 shares corners with 4 Ag and 6 Cu (Cu–F–Cu 80 to 126°).", "Against the structure on which the magnetic orders were first compared, the lowest one's relaxation strains the crystal by up to 1.5% and shifts atoms by up to 0.07 Å.", "Without a U, the gap in r²SCAN of a compound with moments on an open d shell can be several times too narrow."]}, "run_times": {"relaxation_and_ground_state": ["The learned potential PET-MAD, first guess at the structure, which DFT may not use (12 atoms): 10 s on 4 vCPUs (AMD EPYC).", "r²SCAN single point, 9 runs (12 atoms): from 12 s (240 k-points, light settings) to 29 s (192 k-points, spin-polarised, light settings) on 4 vCPUs (AMD EPYC), summing to 3.7 min.", "r²SCAN single point, 14 runs (spin-polarised): from 12 s (12 atoms, 240 k-points, light settings) to 2.1 min (24 atoms, 400 k-points) on 16 vCPUs (AMD EPYC), summing to 8.6 min.", "r²SCAN relaxation, 3 runs (spin-polarised): from 25 s (12 atoms, 288 k-points, 7 steps) to 50 s (24 atoms, 60 k-points, 7 steps) on 16 vCPUs (AMD EPYC), summing to 1.9 min.", "r²SCAN single point with band energies, 3 runs (24 atoms, 400 k-points, spin-polarised): from 1.8 min (bands at 15 k-points) to 3.0 min (bands at 167 k-points) on 16 vCPUs (AMD EPYC), summing to 7.3 min.", "Together these used 5.0 vCPU-hours."]}}